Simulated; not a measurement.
{"formula": "CaPdPtSi2", "space_group": "I-4m2", "property": "electric field gradients and quadrupole couplings", "method": {"name": "r²SCAN", "program": "our DFT code", "known_error": "These runs use's own PAW data, which differ from the ground state's."}, "notes": ["The gradients are for atoms at rest. Vzz is the tensor's principal value of largest size. A coupling is the size of eQVzz/h, for the isotope's tabulated quadrupole moment Q (Stone, IAEA, INDC(NDS)-0833, 2021).", "Spin–orbit coupling is left out, which can move the gradients at and beside Pt. In our tests it moved some heavy elements' by next to nothing, and Bi's in Bi₂Se₃ by over half.", "We haven't compared a gradient at Pt with measurement, so the known error doesn't cover it."], "caution": "Some of these results are doubtful; see the notes after them.", "values": {"sites": {"Ca": {"Vzz_1e21_V_per_m2": -0.7, "asymmetry": 0.0, "isotope": "43Ca", "quadrupole_coupling_size_MHz": 0.693, "highest_NQR_line_MHz": 0.149}, "Pd": {"Vzz_1e21_V_per_m2": 2.38, "asymmetry": 0.0, "isotope": "105Pd", "quadrupole_coupling_size_MHz": 38.0, "highest_NQR_line_MHz": 11.4}, "Pt": {"Vzz_1e21_V_per_m2": -3.59, "asymmetry": 0.0, "Vzz_axis": "along c"}, "Si": {"Vzz_1e21_V_per_m2": -0.61, "asymmetry": 0.69}}}, "structure": {"cell": {"a": 4.196, "c": 9.862}, "sites": [["Ca", "2a", 0, 0, 0], ["Pd", "2c", 0, 0.5, 0.25], ["Pt", "2d", 0, 0.5, 0.75], ["Si", "4e", 0, 0, 0.3779]], "relaxed_in": "r²SCAN", "starting_structure": "a calculated one from the Alexandria database"}, "ground_state": {"method": "r²SCAN", "program": "our DFT code", "energy_above_hull_meV_per_atom": 19, "magnetic_order": "none"}, "notes_on_the_results": {"notes": ["By Löwdin's projections in our DFT code, Pt's d orbitals hold 9.01 electrons, and dxy + dx²−y² − (dxz + dyz)/2 − dz² is −0.06, with z along the axis of Vzz. These counts move charge from anions to cations, so they compare only between sites with like neighbours, and to about 0.03 electron. A positive imbalance makes Vzz more positive, but uneven p orbitals, which aren't counted, often outweigh it.", "The gradient at Pd and Pt is what is left of large parts that cancel. In our repeats of gradients over 0.3 × 10²¹ V/m² that passed our other checks, our DFT code's and VASP's sizes differed by over a quarter at 3 of 36 sites of Pd.", "At Ca, Pd and Si, a coarser mesh of k-points may change the gradient by up to a quarter, or by 0.04 × 10²¹ V/m² where it is small."]}, "run_times": {"this_property": ["Our DFT code, r²SCAN single point with electric field gradients (5 atoms, 4,800 k-points): 60 s on 4 vCPUs (Intel Xeon).", "Our DFT code, r²SCAN single point with electric field gradients on a coarser k-mesh as a check (5 atoms, 2,025 k-points): 17 s on 4 vCPUs (Intel Xeon).", "Our DFT code, r²SCAN single point (5 atoms, 1,125 k-points): 17 s on 4 vCPUs (AMD EPYC).", "Together these used 6.3 vCPU-minutes."]}}